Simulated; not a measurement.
{"formula": "RbFeMo2O8", "space_group": "P-3", "property": "refractive index and optical absorption", "method": {"name": "r²SCAN+U by independent particles, moved to HSE06's gap, without excitons, local fields, phonons or spin–orbit coupling", "program": "dft", "known_error": "We have no test on magnets, and in our tests on 54 other crystals with direct gaps over 1.2 eV, it missed the refractive index measured below the gap by 3% on average."}, "notes": ["In a magnet one shift for all transitions is crude, and those within an ion's own shell, which colour many such crystals, are missing.", "The onsets share the error of HSE06's gap. In our tests on 44 magnetic insulators of 3d metals, HSE06 missed the measured gap, mostly an edge of absorption, by 0.7 eV on average, and was usually too wide.", "The remaining notes are on the crystal's structure and ground state.", "In our tests on oxides, the gap in r²SCAN with a U missed measured ones by 0.5 eV on average, and was about as often too wide as too narrow.", "r²SCAN+U can choose the wrong magnetic order, or give one to a crystal that really has none."], "caution": "Some of these results are doubtful; see the notes after them.", "values": {"refractive_index_at_long_wavelengths": 1.91, "electronic_permittivity": 3.65, "refractive_index_at_589_nm": 1.97, "refractive_index_at_589_nm_by_polarisation": {"across c": 1.96, "along c": 1.98}, "birefringence_at_long_wavelengths": 0.017, "birefringence_at_589_nm": 0.014, "abbe_number": 21, "onset_of_direct_absorption_at_1_per_μm_eV": 4.07, "onset_above_band_gap_eV": 0.12, "onset_of_direct_absorption_at_10_per_μm_eV": 4.36, "direct_absorption_at_589_nm_per_μm": 0, "efficiency_of_an_ideal_solar_cell_0.5_μm_thick_by_direct_absorption_percent": 0.0}, "measured": ["Measured on RbFe(MoO4)2 (P-3m1): electronic permittivity 4.01 (single crystal, in the basal plane, FTIR reflectivity)."], "structure": {"cell": {"a": 5.603, "c": 7.579}, "sites": [["Rb", "1a", 0, 0, 0], ["Fe", "1b", 0, 0, 0.5], ["Mo", "2d", "1/3", "2/3", 0.2726], ["O", "2d", "1/3", "2/3", 0.0454], ["O", "6g", 0.1014, 0.3242, 0.3443]], "relaxed_in": "r²SCAN+U (U = 2.5 eV on Fe and 2.7 eV on Mo)", "starting_structure": "a calculated one from the Materials Project"}, "ground_state": {"method": "r²SCAN+U", "program": "dft", "energy_above_hull_meV_per_atom": 0, "magnetic_order": "antiferromagnetic"}, "notes_on_the_results": {"notes": ["Every transition is moved up by 0.98 eV, which makes the least direct gap 3.97 eV, as in HSE06. The band gap in HSE06 is 3.95 eV, and without phonons nothing is absorbed between the two.", "The transition across r²SCAN+U's least direct gap is forbidden or nearly so: its Kane energy 2|p|²/m is under 0.01 eV. The first transition at that point whose mean Kane energy is 1 eV or more lies 1.91 eV higher.", "Some polarisation reaches 1 per μm at 4.03 eV, and at 4.17 eV all of them do, a spread of 0.14 eV. By axis, it is first reached at 4.05 eV across c and 4.16 eV along c.", "Up to 11 eV, the mean ε₂, smoothed, has peaks of 2.6 at 4.7 eV, 5.5 at 6.2 eV, 5.0 at 8.6 eV and 3.0 at 10.5 eV.", "The order of its spins splits polarisations that the given structure makes alike, so the spread of the onsets is unsure, and the birefringence may owe something to that order."]}, "run_times": {"this_property": ["HSE06 single point with band energies (24 atoms, 24 k-points, bands at 5 k-points, spin-polarised): 1.7 min on 16 vCPUs (AMD EPYC).", "r²SCAN+U single point with independent-particle optics, 2 runs (24 atoms, 96 k-points, spin-polarised): 91 s (1 k-point for the optics, 71 empty bands) and 35 min (113 empty bands) on 16 vCPUs (AMD EPYC).", "Together these used 10 vCPU-hours."]}}